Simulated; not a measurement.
{"formula": "La2NiGaSi2", "space_group": "Imm2", "property": "Bader charges", "method": {"name": "r²SCAN, with Bader's analysis of the density", "program": "our DFT code", "known_error": "In our tests on over 100 crystals, our DFT code's and VASP's mean charges of an element differed by 0.01 e in the median, and by about 0.3 e at most, in perchlorates, where our DFT code's match a calculation with all the electrons."}, "notes": ["Sites are numbered by element in the order of the structure's list, and are given only where an element's atoms differ by 0.05 e or more.", "A Bader charge is not an oxidation state: in a salt it's usually smaller, and in an alloy it also counts how the atoms share the space.", "Our own script averages the atoms' charges, and gives any maximum of the density on a bond between two like atoms of a non-metal or metalloid to those atoms.", "Electrons between the atoms, as in an electride, count as an atom's unless the density has a maximum there."], "values": {"mean_charges_e": {"La": 1.48, "Ni": -0.67, "Ga": -0.57, "Si": -0.87}, "charges_of_unlike_sites_e": {"Si1": -0.82, "Si2": -0.91}, "mean_basin_volumes_Å3": {"La": 22.2, "Ni": 17.9, "Ga": 21.2, "Si": 22.8}}, "structure": {"cell": {"a": 4.267, "b": 4.19, "c": 14.453}, "sites": [["La", "2a", 0, 0, 0], ["La", "2b", 0, 0.5, 0.2597], ["Ni", "2a", 0, 0, 0.4187], ["Ga", "2b", 0, 0.5, 0.6711], ["Si", "2a", 0, 0, 0.5783], ["Si", "2b", 0, 0.5, 0.8422]], "relaxed_in": "r²SCAN", "starting_structure": "a calculated one, made by putting other elements into a structure from the Materials Project or the Crystallography Open Database and relaxing it with the learned potential PET-OMat"}, "ground_state": {"method": "r²SCAN", "program": "our DFT code", "energy_above_hull_meV_per_atom": 43, "magnetic_order": "none"}, "run_times": {"this_property": ["Our DFT code, r²SCAN single point with Bader charges (6 atoms, 720 k-points): 46 s on 4 vCPUs (AMD EPYC)."]}}